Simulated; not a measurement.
{"series": "Core levels after adsorption of CFx on bare RuAl(110)", "what_changes": "the number of F", "about": "These values are gathered from the members' own records, and the series may have further members that aren't given here. A pair of members is compared in the methods that have both. The methods disagree on it if two put it in opposite orders, each by more than any stated margin, and it's otherwise too close to tell if one is within that margin. Signs are counted likewise. A percentage is null where the mean size is within the margin. Agreement between methods doesn't show that they're right.", "quantities": [{"quantity": "C 1s binding energy from the Fermi level, in eV", "methods_and_checks": ["Plane-wave PAW DFT in VASP 6.6.1, as the difference of total energies with and without a core hole, corrected on a surface for the hole's periodic images. Each functional takes the same structure, which r²SCAN+rVV10 in our DFT code relaxed, mostly from a learned potential's proposal. Each element's binding energies are tied to one measured line, so the functionals' agreement on their size shows little, and it's their changes between members that test them. The runs have a frozen core, and on our test molecules r²SCAN's 2p shifts of Al, Si, P and S were on average 6 to 7% larger than all-electron PySCF's, by up to 0.6 eV, and some metals' were off by as large a share or more. A small shift whose initial- and final-state parts nearly cancel can be off by a larger one. A member with unlike atoms of an element gives the sort that its note names. Unless the quantity names an element, that atom can be of another element from one member to the next, as the one that binds comes first. Outside metals each face has its own zero, its vacuum level, so a change of binding energy between faces includes that of their potentials, and spectra wouldn't show it as it stands. Members can differ in their site and coverage, and their own records have the known errors."], "members": [{"member": "CF", "note": "1s of C in CF, bonded to F, and to 2 Ru of the surface; its sort is unchecked against measurements", "r²SCAN": 285.49, "RPBE": 285.48, "PBEsol": 285.67}, {"member": "CF2", "note": "1s of C in CF2, bonded to 2 F, and to 2 Ru of the surface; its sort is unchecked against measurements", "r²SCAN": 286.73, "RPBE": 286.73, "PBEsol": 286.91}, {"member": "CF3", "note": "1s of C in CF3, bonded to 3 F, and to Ru of the surface; its sort is unchecked against measurements", "r²SCAN": 289.26, "RPBE": 289.1, "PBEsol": 289.25}], "agreement": {"margin": 0.1, "all methods": {"on_each_member's_sign": {"agree": 3, "disagree": 0}, "on_each_pair's_order": {"agree": 3, "disagree": 0}}, "RPBE against r²SCAN": {"on_each_member's_sign": {"agree": 3, "disagree": 0}, "on_each_pair's_order": {"agree": 3, "disagree": 0}, "mean_difference": -0.0567, "mean_absolute_difference_as_percent_of_the_mean_size": 0.0, "mean_absolute_difference_in_changes_between_members_as_percent_of_their_mean_size": 4.2}, "PBEsol against r²SCAN": {"on_each_member's_sign": {"agree": 3, "disagree": 0}, "on_each_pair's_order": {"agree": 3, "disagree": 0}, "mean_difference": 0.117, "mean_absolute_difference_as_percent_of_the_mean_size": 0.0, "mean_absolute_difference_in_changes_between_members_as_percent_of_their_mean_size": 5.0}}}, {"quantity": "F 1s binding energy from the Fermi level, in eV", "methods_and_checks": ["Plane-wave PAW DFT in VASP 6.6.1, as the difference of total energies with and without a core hole, corrected on a surface for the hole's periodic images. Each functional takes the same structure, which r²SCAN+rVV10 in our DFT code relaxed, mostly from a learned potential's proposal. Each element's binding energies are tied to one measured line, so the functionals' agreement on their size shows little, and it's their changes between members that test them. The runs have a frozen core, and on our test molecules r²SCAN's 2p shifts of Al, Si, P and S were on average 6 to 7% larger than all-electron PySCF's, by up to 0.6 eV, and some metals' were off by as large a share or more. A small shift whose initial- and final-state parts nearly cancel can be off by a larger one. A member with unlike atoms of an element gives the sort that its note names. Unless the quantity names an element, that atom can be of another element from one member to the next, as the one that binds comes first. Outside metals each face has its own zero, its vacuum level, so a change of binding energy between faces includes that of their potentials, and spectra wouldn't show it as it stands. Members can differ in their site and coverage, and their own records have the known errors."], "members": [{"member": "CF", "note": "1s of F in CF, bonded to C; its sort is unchecked against measurements", "r²SCAN": 685.98, "RPBE": 685.98, "PBEsol": 686.03}, {"member": "CF2", "note": "1s of F in CF2, bonded to C; its sort is unchecked against measurements", "r²SCAN": 685.26, "RPBE": 685.27, "PBEsol": 685.34}, {"member": "CF3", "note": "1s of F in CF3, bonded to C, and to Ru of the surface; its sort is unchecked against measurements", "r²SCAN": 685.46, "RPBE": 685.41, "PBEsol": 685.52}], "agreement": {"margin": 0.1, "all methods": {"on_each_member's_sign": {"agree": 3, "disagree": 0}, "on_each_pair's_order": {"agree": 3, "disagree": 0}}, "RPBE against r²SCAN": {"on_each_member's_sign": {"agree": 3, "disagree": 0}, "on_each_pair's_order": {"agree": 3, "disagree": 0}, "mean_difference": -0.0133, "mean_absolute_difference_as_percent_of_the_mean_size": 0.0, "mean_absolute_difference_in_changes_between_members_as_percent_of_their_mean_size": 8.3}, "PBEsol against r²SCAN": {"on_each_member's_sign": {"agree": 3, "disagree": 0}, "on_each_pair's_order": {"agree": 3, "disagree": 0}, "mean_difference": 0.0633, "mean_absolute_difference_as_percent_of_the_mean_size": 0.0, "mean_absolute_difference_in_changes_between_members_as_percent_of_their_mean_size": 4.2}}}, {"quantity": "shift from the substrate's own line, of a surface atom that the species has changed, in eV", "methods_and_checks": ["Plane-wave PAW DFT in VASP 6.6.1, as the difference of total energies with and without a core hole, corrected on a surface for the hole's periodic images. Each functional takes the same structure, which r²SCAN+rVV10 in our DFT code relaxed, mostly from a learned potential's proposal. Each element's binding energies are tied to one measured line, so the functionals' agreement on their size shows little, and it's their changes between members that test them. The runs have a frozen core, and on our test molecules r²SCAN's 2p shifts of Al, Si, P and S were on average 6 to 7% larger than all-electron PySCF's, by up to 0.6 eV, and some metals' were off by as large a share or more. A small shift whose initial- and final-state parts nearly cancel can be off by a larger one. A member with unlike atoms of an element gives the sort that its note names. Unless the quantity names an element, that atom can be of another element from one member to the next, as the one that binds comes first. Outside metals each face has its own zero, its vacuum level, so a change of binding energy between faces includes that of their potentials, and spectra wouldn't show it as it stands. Members can differ in their site and coverage, and their own records have the known errors."], "members": [{"member": "CF", "note": "3d5/2 of surface Ru bonded to 6 Al and 4 Ru, and to C of the species; its sort is unchecked against measurements", "r²SCAN": 0.46, "RPBE": 0.42, "PBEsol": 0.41}, {"member": "CF2", "note": "3d5/2 of surface Ru bonded to 6 Al and 4 Ru, and to C of the species; its sort is unchecked against measurements", "r²SCAN": 0.28, "RPBE": 0.25, "PBEsol": 0.24}, {"member": "CF3", "note": "3d5/2 of surface Ru bonded to 6 Al and 4 Ru, and to C of the species; its sort is unchecked against measurements", "r²SCAN": 0.35, "RPBE": 0.31, "PBEsol": 0.3}], "agreement": {"margin": 0.1, "all methods": {"on_each_member's_sign": {"agree": 3, "disagree": 0}, "on_each_pair's_order": {"agree": 2, "disagree": 0, "too_close_to_tell": 1}}, "RPBE against r²SCAN": {"on_each_member's_sign": {"agree": 3, "disagree": 0}, "on_each_pair's_order": {"agree": 2, "disagree": 0, "too_close_to_tell": 1}, "mean_difference": -0.0367, "mean_absolute_difference_as_percent_of_the_mean_size": 10.1, "mean_absolute_difference_in_changes_between_members_as_percent_of_their_mean_size": 5.6}, "PBEsol against r²SCAN": {"on_each_member's_sign": {"agree": 3, "disagree": 0}, "on_each_pair's_order": {"agree": 2, "disagree": 0, "too_close_to_tell": 1}, "mean_difference": -0.0467, "mean_absolute_difference_as_percent_of_the_mean_size": 12.8, "mean_absolute_difference_in_changes_between_members_as_percent_of_their_mean_size": 5.6}}}]}